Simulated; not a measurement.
{"formula": "Zr3Mn", "space_group": "Cmcm", "property": "electric field gradients and quadrupole couplings", "method": {"name": "r²SCAN", "program": "dft", "known_error": "In our tests on 74 crystals, none a known magnet or with a U, 83 quadrupole couplings lay typically 10% from the measured ones, but small ones can be far off, and in four salts with nearly degenerate d orbitals Fe's Mössbauer splittings were mostly 1.6 to 3 times too large."}, "notes": ["The gradients are for atoms at rest. Vzz is the tensor's principal value of largest size. A coupling is the size of eQVzz/h, for the isotope's tabulated quadrupole moment Q (Stone, IAEA, INDC(NDS)-0833, 2021). A site's number counts its element's sites in the structure's order.", "The gradients are those of the magnetic state, whose order, uneven filling of the orbitals or slight distortion can give a site a gradient or an asymmetry that the structure's symmetry forbids. Where it makes a site's atoms differ, the largest is given. An NQR line leaves out the hyperfine field of that order, which would split it.", "The remaining notes are on the crystal's structure and ground state.", "r²SCAN can give a metal moments that are too large, or that the real one lacks, and can choose the wrong order."], "caution": "Some of these results are doubtful; see the notes after them.", "values": {"sites": {"Zr1": {"Vzz_1e21_V_per_m2": 1.13, "asymmetry": 0.96, "isotope": "91Zr", "quadrupole_coupling_size_MHz": 4.81, "highest_NQR_line_MHz": 1.28}, "Zr2": {"Vzz_1e21_V_per_m2": -3.1, "asymmetry": 0.88, "isotope": "91Zr", "quadrupole_coupling_size_MHz": 13.2, "highest_NQR_line_MHz": 3.55}, "Mn": {"Vzz_1e21_V_per_m2": 4.98, "asymmetry": 0.09, "Vzz_axis": "along a", "isotope": "55Mn", "quadrupole_coupling_size_MHz": 39.8, "highest_NQR_line_MHz": 11.9}}}, "structure": {"cell": {"a": 3.206, "b": 11.287, "c": 9.419}, "sites": [["Zr", "4c", 0, 0.0518, 0.25], ["Zr", "8f", 0, 0.369, 0.0402], ["Mn", "4c", 0, 0.7627, 0.25]], "relaxed_in": "r²SCAN", "starting_structure": "a calculated one from the Alexandria database"}, "ground_state": {"method": "r²SCAN", "program": "dft", "energy_above_hull_meV_per_atom": 78, "magnetic_order": "antiferromagnetic"}, "notes_on_the_results": {"notes": ["By Löwdin's projections, Mn's d orbitals hold 5.58 electrons, and dxy + dx²−y² − (dxz + dyz)/2 − dz² is +0.05, with z along the axis of Vzz. These counts move charge from anions to cations, so they compare only between sites with like neighbours, and to about 0.03 electron. A positive imbalance makes Vzz more positive, but uneven p orbitals, which aren't counted, often outweigh it.", "At Zr1 and Zr2, a coarser mesh of k-points may change the gradient by up to a quarter, or by 0.04 × 10²¹ V/m² where it is small.", "Where the asymmetry is near 1, Vzz's sign and axis say little.", "The remaining notes are on the crystal's structure and ground state.", "Learned potentials relaxed some other structures of this formula and put them higher, and DFT didn't calculate them, so one may still be lower.", "Against the structure on which the magnetic orders were first compared, the lowest one's relaxation strains the crystal by up to 1.1% and shifts atoms by up to 0.04 Å."]}, "run_times": {"this_property": ["r²SCAN single point with electric field gradients, 2 runs (16 atoms, spin-polarised): 35 s (264 k-points) and 66 s (560 k-points) on 16 vCPUs (AMD EPYC).", "r²SCAN single point (16 atoms, 320 k-points, spin-polarised): 45 s on 16 vCPUs (AMD EPYC).", "Together these used 39 vCPU-minutes."]}}